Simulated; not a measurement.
{"series": "Core levels of the products of the adsorption of the compounds SiX4 on bare Cu(100)", "what_changes": "the ligands", "about": "These values are gathered from the members' own records, and the series may have further members that aren't given here. A pair of members is compared in the methods that have both. The methods disagree on it if two put it in opposite orders, each by more than any stated margin, and it's otherwise too close to tell if one is within that margin. Signs are counted likewise. A percentage is null where the mean size is within the margin. Agreement between methods doesn't show that they're right.", "quantities": [{"quantity": "Si 2p3/2 binding energy from the Fermi level, in eV", "methods_and_checks": ["Plane-wave PAW DFT in VASP 6.6.1, as the difference of total energies with and without a core hole, corrected on a surface for the hole's periodic images. Each functional takes the same structure, which r²SCAN+rVV10 in our DFT code relaxed, mostly from a learned potential's proposal. Each element's binding energies are tied to one measured line, so the functionals' agreement on their size shows little, and it's their changes between members that test them. The runs have a frozen core, and on our test molecules r²SCAN's 2p shifts of Al, Si, P and S were on average 6 to 7% larger than all-electron PySCF's, by up to 0.6 eV, and some metals' were off by as large a share or more. A small shift whose initial- and final-state parts nearly cancel can be off by a larger one. A member with unlike atoms of an element gives the sort that its note names. Unless the quantity names an element, that atom can be of another element from one member to the next, as the one that binds comes first. Outside metals each face has its own zero, its vacuum level, so a change of binding energy between faces includes that of their potentials, and spectra wouldn't show it as it stands. Members can differ in their site and coverage, and their own records have the known errors."], "members": [{"member": "SiH4", "note": "2p3/2 of Si in SiH2, bonded to 2 H, and to 4 Cu of the surface; its sort is unchecked against measurements", "r²SCAN": 100.04, "RPBE": 100.09, "PBEsol": 100.11}, {"member": "SiCl4", "note": "2p3/2 of Si in Cl3Si, bonded to 3 Cl, and to Cu of the surface; its sort is unchecked against measurements", "r²SCAN": 101.58, "RPBE": 101.49, "PBEsol": 101.51}], "agreement": {"margin": 0.1, "all methods": {"on_each_member's_sign": {"agree": 2, "disagree": 0}, "on_each_pair's_order": {"agree": 1, "disagree": 0}}, "RPBE against r²SCAN": {"on_each_member's_sign": {"agree": 2, "disagree": 0}, "on_each_pair's_order": {"agree": 1, "disagree": 0}, "mean_difference": -0.02, "mean_absolute_difference_as_percent_of_the_mean_size": 0.1, "mean_absolute_difference_in_changes_between_members_as_percent_of_their_mean_size": 9.1}, "PBEsol against r²SCAN": {"on_each_member's_sign": {"agree": 2, "disagree": 0}, "on_each_pair's_order": {"agree": 1, "disagree": 0}, "mean_difference": 0.0, "mean_absolute_difference_as_percent_of_the_mean_size": 0.1, "mean_absolute_difference_in_changes_between_members_as_percent_of_their_mean_size": 9.1}}}, {"quantity": "shift of the named atom's line from the free molecule's, in eV", "methods_and_checks": ["Plane-wave PAW DFT in VASP 6.6.1, as the difference of total energies with and without a core hole, corrected on a surface for the hole's periodic images. Each functional takes the same structure, which r²SCAN+rVV10 in our DFT code relaxed, mostly from a learned potential's proposal. Each element's binding energies are tied to one measured line, so the functionals' agreement on their size shows little, and it's their changes between members that test them. The runs have a frozen core, and on our test molecules r²SCAN's 2p shifts of Al, Si, P and S were on average 6 to 7% larger than all-electron PySCF's, by up to 0.6 eV, and some metals' were off by as large a share or more. A small shift whose initial- and final-state parts nearly cancel can be off by a larger one. A member with unlike atoms of an element gives the sort that its note names. Unless the quantity names an element, that atom can be of another element from one member to the next, as the one that binds comes first. Outside metals each face has its own zero, its vacuum level, so a change of binding energy between faces includes that of their potentials, and spectra wouldn't show it as it stands. Members can differ in their site and coverage, and their own records have the known errors."], "members": [{"member": "SiH4", "note": "2p3/2 of Si in SiH2, bonded to 2 H, and to 4 Cu of the surface; counted from free SiH4's Si bonded to 4 H; its sort is unchecked against measurements", "r²SCAN": -2.47, "RPBE": -2.64, "PBEsol": -2.31}, {"member": "SiCl4", "note": "2p3/2 of Si in Cl3Si, bonded to 3 Cl, and to Cu of the surface; counted from free SiCl4's Si bonded to 4 Cl; its sort is unchecked against measurements", "r²SCAN": -4.03, "RPBE": -4.05, "PBEsol": -3.8}], "agreement": {"margin": 0.1, "all methods": {"on_each_member's_sign": {"agree": 2, "disagree": 0}, "on_each_pair's_order": {"agree": 1, "disagree": 0}}, "RPBE against r²SCAN": {"on_each_member's_sign": {"agree": 2, "disagree": 0}, "on_each_pair's_order": {"agree": 1, "disagree": 0}, "mean_difference": -0.095, "mean_absolute_difference_as_percent_of_the_mean_size": 2.9, "mean_absolute_difference_in_changes_between_members_as_percent_of_their_mean_size": 9.6}, "PBEsol against r²SCAN": {"on_each_member's_sign": {"agree": 2, "disagree": 0}, "on_each_pair's_order": {"agree": 1, "disagree": 0}, "mean_difference": 0.195, "mean_absolute_difference_as_percent_of_the_mean_size": 6.0, "mean_absolute_difference_in_changes_between_members_as_percent_of_their_mean_size": 4.5}}}, {"quantity": "shift from the substrate's own line, of a surface atom that the species has changed, in eV", "methods_and_checks": ["Plane-wave PAW DFT in VASP 6.6.1, as the difference of total energies with and without a core hole, corrected on a surface for the hole's periodic images. Each functional takes the same structure, which r²SCAN+rVV10 in our DFT code relaxed, mostly from a learned potential's proposal. Each element's binding energies are tied to one measured line, so the functionals' agreement on their size shows little, and it's their changes between members that test them. The runs have a frozen core, and on our test molecules r²SCAN's 2p shifts of Al, Si, P and S were on average 6 to 7% larger than all-electron PySCF's, by up to 0.6 eV, and some metals' were off by as large a share or more. A small shift whose initial- and final-state parts nearly cancel can be off by a larger one. A member with unlike atoms of an element gives the sort that its note names. Unless the quantity names an element, that atom can be of another element from one member to the next, as the one that binds comes first. Outside metals each face has its own zero, its vacuum level, so a change of binding energy between faces includes that of their potentials, and spectra wouldn't show it as it stands. Members can differ in their site and coverage, and their own records have the known errors."], "members": [{"member": "SiH4", "note": "2p3/2 of surface Cu bonded to H and 8 Cu, and to Si of the species; the mean of 1 at 0.13 and 2 at 0.25 in r²SCAN; its sort is unchecked against measurements", "r²SCAN": 0.21, "RPBE": 0.21, "PBEsol": 0.23}, {"member": "SiCl4", "note": "2p3/2 of surface Cu bonded to 8 Cu, and to Si of the species; its sort is unchecked against measurements", "r²SCAN": 0.34, "RPBE": 0.34, "PBEsol": 0.33}], "agreement": {"margin": 0.1, "all methods": {"on_each_member's_sign": {"agree": 2, "disagree": 0}, "on_each_pair's_order": {"agree": 0, "disagree": 0, "too_close_to_tell": 1}}, "RPBE against r²SCAN": {"on_each_member's_sign": {"agree": 2, "disagree": 0}, "on_each_pair's_order": {"agree": 1, "disagree": 0}, "mean_difference": 0.0, "mean_absolute_difference_as_percent_of_the_mean_size": 0.0, "mean_absolute_difference_in_changes_between_members_as_percent_of_their_mean_size": 0.0}, "PBEsol against r²SCAN": {"on_each_member's_sign": {"agree": 2, "disagree": 0}, "on_each_pair's_order": {"agree": 0, "disagree": 0, "too_close_to_tell": 1}, "mean_difference": 0.005, "mean_absolute_difference_as_percent_of_the_mean_size": 5.5, "mean_absolute_difference_in_changes_between_members_as_percent_of_their_mean_size": 23.1}}}]}